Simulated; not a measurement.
{"formula": "Sc(TeO3)F", "space_group": "Pnna", "property": "point defect", "of": {"defect": "N on O's site", "site": ["O", "8e", 0.0455, 0.1606, 0.3508]}, "method": {"name": "HSE06 supercell at one k-point, with the atoms held where r²SCAN left them after a search in PBEsol, and corrected for its size", "program": "VASP 6.6.1, with our DFT code for the band gap and the permittivities, and pydefect 0.10.1 for the correction", "known_error": "Only two deep acceptors' levels were checked, which were 0.06 and 0.13 eV deeper than measured; it binds localised holes less deeply than our study in r²SCAN, by up to 2 eV in the widest gaps."}, "notes": ["Only the nearest neighbours are listed, so longer bonds may be left out.", "The remaining notes are on the crystal's structure and ground state.", "The gap in r²SCAN is typically 20 to 30% too narrow, by our tests."], "caution": "Some of these results are doubtful; see the notes after them.", "values": {"host_band_gap_eV": 4.59, "stable_charges": [1, 0, -1], "transition_levels": [{"charges": "+1/0", "above_valence_band_eV": 1.26, "below_conduction_band_eV": 3.34}, {"charges": "0/-1", "above_valence_band_eV": 1.47, "below_conduction_band_eV": 3.13}]}, "structure": {"cell": {"a": 5.796, "b": 22.125, "c": 5.538}, "sites": [["Sc", "4c", 0.25, 0, 0.1776], ["Sc", "4d", 0.072, 0.25, 0.25], ["Te", "8e", 0.2067, 0.6076, 0.8046], ["O", "8e", 0.0455, 0.1606, 0.3508], ["O", "8e", 0.0561, 0.5505, 0.5948], ["O", "8e", 0.1367, 0.5608, 0.0749], ["F", "8e", 0.1849, 0.7315, 0.5019]], "relaxed_in": "r²SCAN", "starting_structure": "a measured one from the Crystallography Open Database"}, "ground_state": {"method": "r²SCAN", "program": "our DFT code", "energy_above_hull_meV_per_atom": 0, "magnetic_order": "none"}, "notes_on_the_results": {"notes": ["Charges from +1 to −1 were calculated, in a supercell of 192 atoms whose images lie 11.6 Å apart. There, at one mean-value k-point, away from Γ, VASP relaxed eleven defect structures with PBEsol, and then, with r²SCAN, the best at each charge that the defect held. A relaxation stops, often at its first step in the second functional, once it is predicted to gain under 4 meV more in the first or 8 meV in the second, and that gain is counted. One that runs out of steps may have up to 50 meV left. The size correction (after Kumagai and Oba) uses a static permittivity taken as 11.1 to 14.3 by axis. In our DFT code's perturbation theory with r²SCAN a polar vibration is too near zero in frequency to fix the permittivity, and that vibration is taken as real and very soft. Of three sites it is on the one that is lowest at a charge of −1, by 0.15 and 0.23 eV in PBEsol. Its other charges were started only there, and on another site its levels may differ.", "VASP then ran HSE06 on four of the defect's structures and on the perfect cell, with the atoms held. Those are the states that were stable in r²SCAN or might become so, and the hybrid hasn't tested any other charge. The valence-band top is the perfect cell's highest level, moved by r²SCAN's step from its k-point to the true top, and the gap of 4.6 eV is HSE06's by our DFT code. These values leave out spin–orbit coupling, which narrows the ground state's gap by 0.02 eV.", "As the Fermi level rises through the gap, the defect's charge goes from +1 to 0, then −1. (+1/0) lies 1.26 eV above the valence-band top and 3.34 eV below the conduction-band bottom. (0/−1) lies 1.47 eV above the valence-band top and 3.13 eV below the conduction-band bottom.", "Counting from the valence-band top, the study from r²SCAN's energies, in the same gap, has (+1/0) unsettled at 0.97 eV; (0/−1) at 1.68 eV. That study's energy at a charge of 0 isn't plain r²SCAN's, whose self-interaction tends to spread a carrier. The trapped hole's energy is taken from its orbital, as calculated in the same structure without that carrier.", "At a charge of −1, it has 2 Te at 1.92 to 2.20 Å and 1 Sc at 2.09 Å, where O had 1 Te at 1.89 Å and 1 Sc at 2.06 Å. At a charge of 0, with one unpaired electron and 79% of the atoms' spin on one N, one O and one Te, it has 2 Te at 1.96 to 2.16 Å and 1 Sc at 2.18 Å, where O had 1 Te at 1.89 Å and 1 Sc at 2.06 Å, and lies 0.3 Å off the site. At a charge of +1, it has 2 Te at 1.98 Å and 1 Sc at 2.27 Å, where O had 1 Te at 1.89 Å and 1 Sc at 2.06 Å, and lies 0.4 Å off the site.", "With self-interaction taken out, the study in r²SCAN traps a hole 1.68 eV from the valence-band top, at a charge of 0. Methods can differ by half an eV or more on such a carrier, even on one structure.", "The charge 0 is stable by only 0.10 eV, which is within this method's error, so it may not be stable at all. HSE06 often makes so wide a gap too narrow, by a few tenths of an eV or, in the widest, by over 2 eV, so levels may lie further from one edge or both than is given, and one just inside the true gap may be missed."]}, "run_times": {"this_property": ["Our DFT code, r²SCAN single point (48 atoms, 18 k-points): 24 s on 4 vCPUs (Intel Xeon).", "Our DFT code, HSE06 single point with band energies (48 atoms, 12 k-points, bands at 1 k-point): 3.4 min on 32 vCPUs (Intel Xeon).", "Our DFT code, r²SCAN single point with band energies (48 atoms, 30 k-points, bands at 4 k-points): 24 s on 16 vCPUs (Intel Xeon).", "Our DFT code, r²SCAN DFPT Γ-point phonons, permittivity and Born charges with their ground state (48 atoms, 18 k-points, further k-points of its own for the field's response): 3.6 min on 16 vCPUs (AMD EPYC).", "pydefect, finite-size charge corrections, 19 runs: 2 to 7 s each on 4 vCPUs, summing to 61 s.", "Its runs, timed or not, include those on the perfect crystal, and the semilocal search for the defect's structures."]}}